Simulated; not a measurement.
{"formula": "Er2Fe3Si5", "space_group": "P4/mnc", "property": "relaxed structure and formation energy", "method": {"name": "r²SCAN", "program": "our DFT code", "known_error": "On magnetic metals in our tests, it missed measured formation enthalpies by 0.08 eV per atom and volumes by 2% on average. Its competing phases and elements may have used any of our builds. Put on one zero, their energies agreed within 0.13 meV per atom in nine of ten, but about one magnetic run in fifty ended in another state."}, "notes": ["A learned potential took the relaxation's first steps, and DFT finished it. No distortion of lower symmetry was looked for, except any that an order of spins or orbitals brings, so the crystal may be unstable against one.", "The hull is built from a list of measured and predicted phases of these elements, in the same method. Most of those were relaxed by a learned potential and then loosely by DFT, which in a few left the potential's cell as it was.", "The states at the Fermi level are averaged over about 0.1 eV.", "A label such as Fe1 counts that element's sites, in the structure's order.", "Er is calculated as trivalent, with its 4f electrons held in the core, so their moment and levels are left out. Its PAW file is pslibrary's, regenerated with an added f projector that was set by agreement with VASP.", "Holding 4f in the core leaves false steps in formation energy from one lanthanide to the next. The energy above the hull mostly cancels these steps. r²SCAN puts the magnetic metals Cr, Fe and Co too low in energy beside many of their compounds, so one that has been made can seem unstable, most of all where that element is among its competing phases. In our tests, the formation energies of CoSb, Co₂P, Zr₂Co, HfCo₂, FeGe, FeSi and Cr₃Si lay about 0.1 to 0.2 eV per atom above measured ones, but those of Pt's alloys with Cr or Fe (CrPt₃, FePt, FePt₃ and Fe₃Pt) lay about as far below. A frozen 4f shell overstates the lanthanides' contraction.", "r²SCAN can give a metal moments that are too large, or that the real one lacks, and can choose the wrong order."], "caution": "Some of these results are doubtful; see the notes after them.", "values": {"formation_energy_eV_per_atom": -0.574, "energy_above_hull_meV_per_atom": 0, "band_gap_eV": 0.0, "states_at_fermi_level_per_eV_per_atom": 0.31, "unenhanced_sommerfeld_coefficient_mJ_per_K2_per_mol_of_atoms": 0.74, "density_g_per_cm3": 7.45, "volume_Å3_per_atom": 14.31, "magnetic_order_without_4f_moments": "antiferromagnetic", "kind_of_order_is_decided_in_this_method": false, "net_moment_without_4f_moments_μB_per_formula_unit": 0.0, "dimensions_of_bonding": 3, "is_polar": false, "nearest_neighbours_Å": {"Fe–Si": 2.3, "Er–Si": 2.73}, "neighbours": {"Er": "9 Si at 2.73 to 3.00 Å, 5 Fe (2 at 3.06, 2 at 3.10 and 1 at 3.38 Å) and 2 Er at 3.59 Å [2 more Fe at 3.49 Å]", "Fe1": "6 Si (4 at 2.30 and 2 at 2.58 Å), 2 Fe at 2.71 Å and 4 Er at 3.10 Å", "Fe2": "6 Si (2 at 2.33, 3 at 2.34 and 1 at 2.39 Å), 2 Fe at 2.77 Å and 2 Er at 3.06 Å", "Si1": "4 Fe at 2.33 Å, 1 Si at 2.52 Å and 4 Er at 2.93 Å [1 more Si at 2.91 Å]", "Si2": "3 Fe (2 at 2.34 and 1 at 2.58 Å), 4 Si (2 at 2.45 and 2 at 2.71 Å) and 4 Er at 3.00 Å", "Si3": "4 Fe (2 at 2.30, 1 at 2.34 and 1 at 2.39 Å), 2 Si at 2.45 Å and 3 Er (1 at 2.73 and 2 at 2.89 Å)"}, "lowest_mixture_of_other_formulas": [{"formula": "ErFeSi2", "space_group": "P2_1/m", "share_of_atoms": 0.6, "formation_energy_eV_per_atom": -0.629, "structure_is_by_analogy": true}, {"formula": "ErFe2Si2", "space_group": "I4/mmm", "share_of_atoms": 0.25, "formation_energy_eV_per_atom": -0.588, "structure_is_from": "the Materials Project"}, {"formula": "FeSi2", "space_group": "Cmce", "share_of_atoms": 0.15, "formation_energy_eV_per_atom": -0.284, "structure_is_from": "the Materials Project"}], "energy_above_that_mixture_meV_per_atom": -7}, "measured": ["Measured: band gap 0 eV (a metal, no gap)."], "structure": {"cell": {"a": 10.271, "c": 5.428}, "sites": [["Er", "8h", 0.0689, 0.2373, 0], ["Fe", "4d", 0, 0.5, 0.25], ["Fe", "8h", 0.3547, 0.6237, 0], ["Si", "4e", 0, 0, 0.2681], ["Si", "8g", 0.1776, 0.6776, 0.25], ["Si", "8h", 0.1791, 0.4788, 0]], "relaxed_in": "r²SCAN", "before_relaxation": {"source": "a calculated one from the Materials Project", "space_group": "P4/mnc", "cell": {"a": 10.271, "c": 5.43}, "sites": [["Er", "8h", 0.0693, 0.2371, 0], ["Fe", "4d", 0, 0.5, 0.25], ["Fe", "8h", 0.3545, 0.6235, 0], ["Si", "4e", 0, 0, 0.2681], ["Si", "8g", 0.1771, 0.6771, 0.25], ["Si", "8h", 0.1792, 0.4784, 0]]}}, "notes_on_the_results": {"notes": ["The formation energy is relative to hcp Er (taken without spin, though weak 5d moments would lower that metal by about 20 meV per atom in r²SCAN with 4f frozen), ferromagnetic bcc Fe and diamond Si.", "Another structure of this formula, one built by analogy with a form of Er₂Ni₃Si₅, in space group Ibam, lies 12 meV per atom above the crystal.", "The relaxed crystal is itself among the listed phases, one from the Materials Project, and the Materials Project or the COD lists a sample in its space group.", "The magnetic order is undecided, since the lowest states are too close to rank with confidence."]}, "run_times": {"relaxation_and_ground_state": ["The learned potential PET-OMat, first guess at the structure, which DFT may not use (40 atoms): 8 s on 4 vCPUs (AMD EPYC).", "Our DFT code, r²SCAN single point, 56 runs: from 13 s (40 atoms, 80 k-points, light settings) to 6.8 min (40 atoms, 160 k-points, spin-polarised) on 16 vCPUs (AMD EPYC), summing to 82 min.", "Our DFT code, r²SCAN relaxation, 5 runs (40 atoms, spin-polarised): from 54 s (72 k-points, 5 steps) to 6.3 min (160 k-points, 5 steps) on 16 vCPUs (AMD EPYC), summing to 13 min.", "Our DFT code, r²SCAN single point, 4 runs (40 atoms, 80 k-points, spin-polarised, light settings): 2.5 to 9.3 min each on 16 vCPUs (AMD EPYC), summing to 19 min.", "Our DFT code, r²SCAN single point (40 atoms, 80 k-points, spin-polarised, light settings): 12 min on 32 vCPUs (AMD EPYC).", "Our DFT code, r²SCAN single point with band energies (40 atoms, 160 k-points, bands at 76 k-points, spin-polarised): 1.9 min on 16 vCPUs (AMD EPYC).", "Together these used 37 vCPU-hours."]}}